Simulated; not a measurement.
{"formula": "Rb2AcPuO6", "space_group": "Fm-3m", "property": "refractive index and optical absorption", "method": {"name": "r²SCAN by independent particles, moved to HSE06's gap, without excitons, local fields, phonons or spin–orbit coupling", "program": "dft", "known_error": "We have no test on magnets, and in our tests on 54 other crystals with direct gaps over 1.2 eV, it missed the refractive index measured below the gap by 3% on average."}, "notes": ["In a magnet one shift for all transitions is crude, and those within an ion's own shell, which colour many such crystals, are missing. With Pu, spin–orbit coupling could lower the edge by anything from almost nothing to about 1.2 eV, and no value from this spectrum is corrected for that. If p, d or f levels of Pu form a band edge, spin–orbit coupling mixes them, which can brighten a weak or forbidden transition, though not one that parity forbids. r²SCAN misplaces the f levels of Pu, so the transitions from or to them are unreliable.", "Spin–orbit coupling, which is left out, splits a partly filled f shell, and may change the gap and this spectrum markedly.", "The onsets share the error of HSE06's gap. We have no test on such magnets, and in our tests on four magnetic dioxides of actinides HSE06 missed the measured gap by 0.3 eV on average.", "The remaining notes are on the crystal's structure and ground state.", "A partly filled 5f shell has several states in r²SCAN, and a calculation can end in one that is up to 0.1 eV per atom above the lowest, with another gap and another ranking of the magnetic orders.", "r²SCAN puts the filled 5f levels of plutonium too high and the empty ones too low, so the real gap may be much wider than r²SCAN's, as it was by 1.5 to 2 eV in our tests of three dioxides.", "With spin–orbit coupling a gap in r²SCAN is usually too narrow, so it needn't be nearer the real one than the gap without.", "r²SCAN can choose the wrong magnetic order, or give one to a crystal that really has none."], "caution": "Some of these results are doubtful; see the notes after them.", "structure": {"cell": {"a": 8.951}, "sites": [["Rb", "8c", 0.25, 0.25, 0.25], ["Ac", "4a", 0, 0, 0], ["Pu", "4b", 0.5, 0.5, 0.5], ["O", "24e", 0.2757, 0, 0]], "relaxed_in": "r²SCAN", "starting_structure": "a calculated one from the Alexandria database"}, "values": {"refractive_index_at_long_wavelengths": 2.08, "electronic_permittivity": 4.32, "refractive_index_at_589_nm": 2.18, "abbe_number": 13, "onset_of_direct_absorption_at_1_per_μm_eV": 3.42, "onset_above_band_gap_eV": 0.24, "onset_of_direct_absorption_at_10_per_μm_eV": 3.54, "direct_absorption_at_589_nm_per_μm": 0, "efficiency_of_an_ideal_solar_cell_0.5_μm_thick_by_direct_absorption_percent": 1.6}, "ground_state": {"method": "r²SCAN", "program": "dft", "energy_above_hull_meV_per_atom": 0, "magnetic_order": "antiferromagnetic"}, "notes_on_the_results": {"notes": ["Every transition is moved up by 1.15 eV, which makes the least direct gap 3.20 eV, as in HSE06. That is also its band gap, to within 0.02 eV.", "The transition across r²SCAN's least direct gap is forbidden or nearly so: its Kane energy 2|p|²/m is under 0.01 eV. The first transition at that point whose mean Kane energy is 1 eV or more lies 0.54 eV higher.", "The polarisations' onsets lie close together: their spread, from where one reaches 1 per μm to where all do, is 0.01 eV.", "Up to 10 eV, the mean ε₂, smoothed by 0.1 eV, has peaks of 5.3 at 3.8 eV, 3.4 at 4.7 eV, 7.8 at 6.0 eV and 2.7 at 8.5 eV.", "Sunlight (AM1.5G) offers 1.1 mA/cm² above the band gap of 3.18 eV, of which a film 500 nm thick on a mirror, with no reflection at its front, absorbs 0.6. With only the radiative loss of a perfect absorber with that gap, a film's efficiency would be 1.6%.", "The order of its spins splits polarisations that the given structure makes alike, so the spread of the onsets is unsure, and the birefringence may owe something to that order.", "The remaining notes are on the crystal's structure and ground state.", "The ground state's moments on plutonium are the spins alone, without the orbital moments that spin–orbit coupling brings. The real moments on plutonium, and their order, may be quite different, or they may vanish."]}, "run_times": {"this_property": ["HSE06 single point with band energies, 2 runs (20 atoms, 16 k-points, bands at 2 k-points, spin-polarised): 2.2 to 2.4 min each on 32 vCPUs (Intel Xeon).", "PBEsol+U single point, 2 runs (20 atoms, 16 k-points, spin-polarised): 14 to 40 s each on 4 vCPUs (Intel Xeon).", "PBEsol+U search for the lowest filling of the orbitals (20 atoms, 16 k-points, spin-polarised, light settings): 34 s on 4 vCPUs (Intel Xeon).", "r²SCAN single point with independent-particle optics, 2 runs (20 atoms, 108 k-points, spin-polarised): 18 s (1 k-point for the optics, 79 empty bands) and 4.6 min (120 empty bands, k·p interpolation between the k-points) on 16 vCPUs (AMD EPYC).", "Together these used 3.8 vCPU-hours."]}}